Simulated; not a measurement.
{"formula": "AlSiPo", "space_group": "R-3m", "property": "refractive index and optical absorption", "method": {"name": "r²SCAN+rVV10 by independent particles, moved to HSE06's gap, without excitons, local fields, phonons or spin–orbit coupling", "program": "dft", "known_error": "In our tests on 54 crystals with direct gaps over 1.2 eV, it missed the refractive index measured below the gap by 3% on average, while Abbe numbers were about a quarter too high, and absorption near the edge was often only half the measured."}, "notes": ["Local fields would lower the index and the absorption most for light polarised perpendicular to its layers. In our tests on four layered semiconductors, that index less the one within the layers was 0.2 to 0.6 too high, so a large birefringence may be half the real one, and a small one many times too small or of the wrong sign. If p, d or f levels of Po form a band edge, spin–orbit coupling mixes them, which can brighten a weak or forbidden transition, though not one that parity forbids, and can shrink the spread between polarisations.", "The onsets share the error of HSE06's gap. We have no test against measurement on compounds of Po or At, and in our tests on 56 of Tl, Pb or Bi, HSE06 without spin–orbit coupling missed the measured gap by 0.5 eV on average, and was usually too wide.", "Coordinates of k are in the reciprocal axes of the conventional cell.", "The remaining notes are on the crystal's structure and ground state.", "Nearly all the compounds of Po from which the hull is built are copies of like elements' compounds, so a missing competing phase is likelier than usual.", "The ground state's two gaps alone don't show whether spin–orbit coupling has inverted the bands.", "Without spin–orbit coupling, the gap in r²SCAN+rVV10 of a compound of Pb, Bi or Po can be far wider than the real one, as it is in PbTe and Bi₂Te₃.", "With spin–orbit coupling a gap in r²SCAN+rVV10 is usually too narrow, unless the bands are inverted, so it needn't be nearer the real one than the gap without."], "caution": "Some of these results are doubtful; see the notes after them.", "values": {"refractive_index_at_long_wavelengths": 3.1, "electronic_permittivity": 9.58, "refractive_index_at_589_nm": 3.58, "refractive_index_at_589_nm_by_polarisation": {"across c": 3.65, "along c": 3.43}, "birefringence_at_long_wavelengths": 0.186, "birefringence_at_589_nm": 0.223, "abbe_number": null, "onset_of_direct_absorption_at_1_per_μm_eV": 2.19, "onset_above_band_gap_eV": 0.86, "onset_of_direct_absorption_at_10_per_μm_eV": 2.69, "direct_absorption_at_589_nm_per_μm": 0.81, "efficiency_of_an_ideal_solar_cell_0.5_μm_thick_by_direct_absorption_percent": 11.9}, "structure": {"cell": {"a": 4.064, "c": 35.884}, "sites": [["Al", "6c", 0, 0, 0.2443], ["Si", "6c", 0, 0, 0.1766], ["Po", "6c", 0, 0, 0.3835]], "relaxed_in": "r²SCAN+rVV10", "starting_structure": "a guess, made by putting other elements into another crystal's structure, with its cell estimated from like compounds, by learned potentials and a fit to DFT's volumes"}, "ground_state": {"method": "r²SCAN+rVV10", "program": "dft", "energy_above_hull_meV_per_atom": 34, "magnetic_order": "none"}, "notes_on_the_results": {"notes": ["Every transition is moved up by 0.32 eV, which makes the least direct gap 1.39 eV, as in HSE06. The band gap in HSE06 is 1.33 eV, and without phonons nothing is absorbed between the two.", "The transition across r²SCAN+rVV10's least direct gap, at the zone-boundary point k = (0, 0, 1.5), is weak: its Kane energy 2|p|²/m is 0.19 eV, as a mean over polarisations (0.00 across c and 0.57 along c). The first transition at that point whose mean Kane energy is 1 eV or more lies 0.55 eV higher.", "Direct absorption that is under 1 per μm, but can still matter in a thick piece, begins at the least direct gap of 1.39 eV.", "Some polarisation reaches 1 per μm at 2.02 eV, and at 2.30 eV all of them do, a spread of 0.29 eV. By axis, it is first reached at 2.30 eV across c and 2.02 eV along c.", "Up to 8 eV, the mean ε₂, smoothed by 0.1 eV, has a peak of 28 at 4.2 eV.", "Light of 589 nm lies above the direct gap, so the index there is the real part of a complex one, which we haven't tested and which can change fast with the wavelength. The mean index rises by 0.4830 from 656 to 486 nm, for an Abbe number of 5.3, which doesn't count, since the crystal absorbs at or near those wavelengths.", "Sunlight (AM1.5G) offers 35.3 mA/cm² above the band gap of 1.33 eV, of which a film 500 nm thick on a mirror, with no reflection at its front, absorbs 12.9 by direct transitions. With only the radiative loss of a perfect absorber with that gap, a film's efficiency would be 11.9%.", "Spin–orbit coupling, which is left out, narrows the least direct gap by 0.33 eV, and may move the onsets by as much. The absorption at 589 nm could then be much stronger. A solar cell's efficiency could be far from this one."]}, "run_times": {"this_property": ["HSE06 single point with band energies (6 atoms, 100 k-points, bands at 3 k-points): 16 s on 16 vCPUs (Intel Xeon).", "r²SCAN+rVV10 single point with independent-particle optics, 2 runs (6 atoms, 98 k-points): 14 s (1 k-point for the optics, 11 empty bands) and 2.7 min (31 empty bands, k·p interpolation between the k-points) on 4 vCPUs (Intel Xeon).", "Together these used 16 vCPU-minutes."]}}